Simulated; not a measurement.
{"material": "amorphous SiO₂/largely crystalline HfO₂ with an oxide layer of 50% Ba and 50% Mg", "family": "dipole layers between amorphous silica and largely crystalline hafnia", "design": {"dopant": "Ba", "codopant": "Mg", "share": 50}, "added_cations_1e14_per_cm2": {"Ba": 3.63, "Mg": 3.63}, "method": "Learned potentials made this structure. NEP89 quenched the two films, and PET-MAD relaxed them, and then, with every mass set to 25 u, melted the middle of the stack at 5000 K, held it at 3200 K for 4.5 ps, cooled it to 1400 K in 9 ps and then to 100 K, and relaxed it. r²SCAN at 500 eV (PAW, Γ point, dipole correction) then relaxed it for up to 12 steps, towards 0.12 eV/Å. Atoms tagged 0 stayed where the potentials put them, and those tagged 2 moved as one body. The undoped stacks' and crystalline oxides' values were calculated beforehand in the DFT code, with the same PAW files. A threshold shift is the vacuum step of a blank, which is the same stack with a layer of HfO₂, less this stack's.", "check_against_measurements": "This method missed its check: for six elements, differences between mean shifts were 0.32 V off, where 0.25 was allowed and predicting no change gives 0.44. That supports a large change's direction, and not its size. The other quantities are unchecked. No measured shift was compared for Ba.", "limits": "There is no silicon channel, gate metal or fixed charge, and the layer was put at the interface by hand. The potentials have no explicit long-range electrostatics. PET-MAD's energies favour large dipoles more than r²SCAN's do, so it probably exaggerates differences between layers. The slab's free faces can set its gap. The melt's height is fixed by an assumed volume for each oxide, which the added thickness mostly repeats.", "note": "This is one small glass. Its step scatters from glass to glass by 0.6 to 1.2 V, depending on the layer, so only the mean of many is a prediction. A state's shares are as the DFT code divides it among the atoms, and another division would give other shares.", "zero_of_the_shifts": "The blank only adds HfO₂ to HfO₂, which should shift nothing, yet its vacuum step lies 0.26 ± 0.05 V from that of the stack with no layer, for an unknown cause. So the zero of these shifts is unsure by about that much, and those from the blank were mostly more negative than the measured ones.", "threshold_shift_of_all_cells_V": {"mean": -0.983, "standard_error": 0.074, "cells": 128, "mean_from_the_stack_with_no_layer": -0.718}, "r2SCAN": {"vacuum_step_hafnia_less_silica_eV": -1.055, "slab_gap_eV": 3.644, "highest_filled_state_shares": {"O": 0.93, "Si": 0.03, "Hf": 0.0, "Mg": 0.0, "Ba": 0.03}, "lowest_empty_state_shares": {"O": 0.49, "Si": 0.01, "Hf": 0.46, "Mg": 0.01, "Ba": 0.03}, "threshold_shift_V": -0.333, "largest_force_left_eV_per_angstrom": 0.619, "dopants": {"Ba": {"effective_coordination_number": 5.01, "oxygen_bond_angstrom": 2.688, "share_of_its_oxygens_on_Si": 0.76, "share_of_its_oxygens_on_Hf": 0.33}, "Mg": {"effective_coordination_number": 4.03, "oxygen_bond_angstrom": 2.013, "share_of_its_oxygens_on_Si": 0.93, "share_of_its_oxygens_on_Hf": 0.4}}, "Si_O_Si_bridges": 38, "oxygens_on_one_Si": 20, "O_O_bonds": 0}, "structure_from_the_learned_potentials": {"cell_angstrom": [10.5, 10.5, 29.0], "elements": "O O O Si O O Si Si O O O O O O Si O O Si Si O O O Si O O Si Si Si Si O O O Si Si O O O O O O O O O Si O Si O O O O O O Si Si Si O Si O Si O Si O O Si O Si Si O O O O O O O Hf O O O Hf O O O Hf O O O O Hf Hf Hf O Hf Hf Hf O Hf Hf O Hf O Hf Hf O O O Hf Hf O O O O O Hf O O O Hf O O O Hf Hf O Hf O Hf Hf O O O O O O O O O Hf O O O O O O O O O O Mg Ba Mg Ba Ba Ba O O O Mg O O Mg", "tags": "0010101110110011100001100000111101010111100011001100110001111111000011002121222112111212221121211121112122122111121222122221211111122211222212121111111111111111", "positions_angstrom": [[1.993, 1.491, 9.006], [4.124, 2.274, 7.609], [2.129, 8.726, 12.402], [9.264, 4.665, 6.085], [4.919, 5.223, 10.792], [5.684, 2.677, 5.578], [4.618, 9.222, 9.49], [4.385, 3.752, 11.28], [6.592, 9.796, 15.16], [8.797, 4.752, 7.639], [7.478, 4.475, 12.339], [1.011, 5.801, 9.922], [2.145, 7.383, 8.069], [10.11, 0.345, 8.761], [5.899, 6.066, 9.787], [8.477, 10.04, 10.74], [3.304, 3.304, 10.049], [0.971, 0.713, 7.999], [4.201, 2.12, 6.003], [4.209, 0.537, 5.641], [8.827, 8.846, 6.094], [6.466, 4.936, 8.746], [8.557, 0.328, 9.34], [0.707, 1.694, 6.716], [6.186, 9.282, 6.074], [2.077, 8.446, 6.836], [9.853, 7.606, 6.404], [4.667, 9.713, 6.462], [5.026, 0.917, 11.653], [1.563, 5.864, 12.662], [8.589, 4.216, 10.056], [7.266, 6.464, 10.643], [0.854, 7.152, 9.034], [8.263, 5.283, 11.195], [7.365, 2.613, 7.708], [5.444, 2.455, 11.218], [4.688, 10.034, 8.05], [3.086, 9.279, 10.006], [3.562, 3.77, 12.629], [0.704, 8.366, 10.134], [3.461, 0.991, 12.021], [10.065, 7.369, 8.031], [2.804, 2.816, 5.43], [7.881, 3.848, 8.626], [5.397, 10.214, 10.562], [5.323, 9.858, 14.217], [1.689, 9.894, 7.441], [1.978, 3.761, 7.707], [0.68, 4.335, 15.295], [6.639, 6.266, 14.126], [3.549, 8.567, 6.161], [7.71, 10.076, 8.098], [1.737, 9.304, 10.945], [0.666, 5.249, 11.456], [2.926, 2.761, 8.576], [8.186, 3.61, 5.412], [1.425, 3.113, 6.322], [5.264, 7.632, 9.512], [7.241, 4.78, 13.988], [1.132, 0.268, 11.482], [3.342, 6.29, 16.752], [9.642, 5.923, 11.71], [5.837, 0.442, 12.99], [9.959, 5.469, 15.299], [9.304, 6.249, 5.668], [7.235, 2.443, 6.086], [7.643, 9.903, 6.487], [7.726, 0.898, 5.796], [8.248, 1.86, 9.738], [0.656, 3.626, 11.529], [0.268, 4.088, 5.751], [0.856, 7.983, 5.853], [8.464, 4.788, 23.536], [9.904, 8.596, 19.942], [1.92, 3.035, 23.16], [7.124, 0.93, 19.172], [8.462, 1.288, 23.532], [0.449, 10.036, 21.775], [9.835, 8.285, 22.061], [4.572, 1.416, 19.987], [4.731, 3.082, 18.14], [0.447, 3.037, 21.773], [5.684, 6.53, 19.346], [10.15, 5.34, 19.757], [2.092, 4.383, 19.728], [3.172, 10.043, 21.577], [4.527, 8.244, 19.963], [1.921, 10.036, 23.162], [1.921, 6.534, 23.156], [7.172, 6.535, 23.164], [1.368, 9.34, 14.806], [2.966, 2.709, 19.13], [4.587, 8.288, 22.058], [3.728, 10.053, 19.419], [3.215, 8.288, 23.528], [6.13, 3.098, 19.449], [8.899, 4.726, 18.339], [7.02, 8.004, 19.057], [7.168, 3.035, 23.161], [3.51, 5.373, 15.375], [8.767, 1.586, 17.986], [0.661, 2.369, 16.149], [0.772, 1.286, 23.588], [9.31, 5.794, 16.777], [3.215, 4.785, 23.526], [9.835, 1.286, 22.061], [7.971, 9.596, 19.591], [6.024, 8.289, 23.588], [5.697, 3.034, 21.77], [7.164, 5.1, 19.337], [2.037, 6.194, 17.712], [2.298, 2.632, 17.241], [2.568, 9.557, 16.561], [3.174, 6.537, 21.572], [3.373, 7.761, 15.99], [5.7, 6.537, 21.774], [4.582, 1.285, 22.061], [0.774, 4.788, 23.586], [9.326, 1.441, 16.048], [8.423, 10.036, 21.577], [7.17, 10.036, 23.16], [9.833, 4.786, 22.061], [8.465, 8.286, 23.534], [1.485, 6.11, 19.632], [0.774, 8.283, 23.587], [0.515, 10.145, 19.055], [2.18, 0.1, 13.476], [3.849, 10.478, 14.759], [9.067, 9.977, 17.966], [2.084, 0.886, 19.54], [4.824, 4.719, 20.047], [8.422, 6.536, 21.578], [0.449, 6.535, 21.766], [6.023, 4.786, 23.585], [9.783, 1.087, 19.818], [7.521, 3.156, 17.931], [4.586, 4.786, 22.056], [6.021, 1.285, 23.587], [3.168, 3.031, 21.573], [3.214, 1.287, 23.536], [2.147, 8.888, 18.582], [8.419, 3.039, 21.576], [4.043, 10.453, 17.513], [5.701, 10.037, 21.768], [0.964, 0.224, 17.11], [6.439, 3.541, 14.514], [4.964, 8.464, 13.5], [1.344, 7.548, 13.725], [8.75, 2.028, 12.129], [4.871, 6.852, 14.586], [7.285, 8.496, 12.177], [9.071, 9.184, 15.667], [4.72, 2.448, 15.754], [8.808, 4.702, 14.458], [1.463, 1.746, 14.326], [4.714, 6.255, 17.637], [1.899, 2.137, 11.155], [10.11, 3.147, 17.88], [10.351, 6.917, 14.729], [2.286, 4.526, 13.941]]}, "structure_after_r2SCAN": {"cell_angstrom": [10.5, 10.5, 29.0], "elements": "O O O Si O O Si Si O O O O O O Si O O Si Si O O O Si O O Si Si Si Si O O O Si Si O O O O O O O O O Si O Si O O O O O O Si Si Si O Si O Si O Si O O Si O Si Si O O O O O O O Hf O O O Hf O O O Hf O O O O Hf Hf Hf O Hf Hf Hf O Hf Hf O Hf O Hf Hf O O O Hf Hf O O O O O Hf O O O Hf O O O Hf Hf O Hf O Hf Hf O O O O O O O O O Hf O O O O O O O O O O Mg Ba Mg Ba Ba Ba O O O Mg O O Mg", "tags": "0010101110110011100001100000111101010111100011001100110001111111000011002121222112111212221121211121112122122111121222122221211111122211222212121111111111111111", "positions_angstrom": [[1.993, 1.491, 9.006], [4.124, 2.274, 7.609], [2.372, 8.566, 12.304], [9.264, 4.665, 6.085], [5.0, 5.229, 10.766], [5.684, 2.677, 5.578], [4.735, 9.165, 9.449], [4.528, 3.716, 11.185], [7.05, 9.554, 14.729], [8.797, 4.752, 7.639], [7.526, 4.478, 12.31], [1.03, 5.762, 9.85], [2.145, 7.383, 8.069], [10.11, 0.345, 8.761], [5.988, 6.082, 9.776], [8.609, 9.811, 10.69], [3.362, 3.291, 10.033], [0.971, 0.713, 7.999], [4.201, 2.12, 6.003], [4.209, 0.537, 5.641], [8.827, 8.846, 6.094], [6.516, 4.918, 8.752], [8.566, 0.226, 9.372], [0.707, 1.694, 6.716], [6.186, 9.282, 6.074], [2.077, 8.446, 6.836], [9.853, 7.606, 6.404], [4.667, 9.713, 6.462], [5.222, 0.892, 11.474], [1.741, 5.757, 12.526], [8.638, 4.077, 10.036], [7.384, 6.425, 10.613], [0.854, 7.152, 9.034], [8.349, 5.193, 11.137], [7.365, 2.613, 7.708], [5.578, 2.44, 11.025], [4.688, 10.034, 8.05], [3.192, 9.189, 9.942], [3.858, 3.683, 12.603], [0.755, 8.326, 10.166], [3.668, 0.897, 11.89], [10.065, 7.369, 8.031], [2.804, 2.816, 5.43], [7.881, 3.848, 8.626], [5.55, 10.168, 10.439], [5.741, 9.718, 13.843], [1.689, 9.894, 7.441], [1.978, 3.761, 7.707], [1.053, 4.17, 15.118], [7.021, 6.08, 14.386], [3.549, 8.567, 6.161], [7.71, 10.076, 8.098], [1.89, 9.2, 10.908], [0.774, 5.151, 11.375], [2.926, 2.761, 8.576], [8.186, 3.61, 5.412], [1.425, 3.113, 6.322], [5.356, 7.584, 9.398], [7.557, 4.617, 13.992], [1.31, 0.134, 11.507], [3.818, 6.258, 16.482], [9.739, 5.816, 11.661], [6.117, 0.492, 12.793], [10.325, 5.246, 15.096], [9.304, 6.249, 5.668], [7.235, 2.443, 6.086], [7.643, 9.903, 6.487], [7.726, 0.898, 5.796], [8.136, 1.668, 9.882], [0.764, 3.538, 11.449], [0.268, 4.088, 5.751], [0.856, 7.983, 5.853], [9.248, 4.759, 23.253], [10.882, 8.31, 19.69], [2.704, 3.006, 22.877], [7.799, 0.174, 18.667], [9.246, 1.259, 23.249], [1.232, 10.007, 21.492], [10.619, 8.256, 21.779], [5.422, 1.415, 19.689], [5.257, 3.095, 17.819], [1.23, 3.008, 21.49], [6.284, 6.482, 18.98], [10.737, 5.232, 19.508], [2.745, 4.547, 19.448], [3.955, 10.014, 21.294], [5.456, 8.284, 19.638], [2.705, 10.007, 22.88], [2.705, 6.505, 22.873], [7.955, 6.506, 22.881], [1.808, 9.163, 14.77], [3.526, 2.81, 18.86], [5.371, 8.259, 21.776], [4.579, 10.099, 19.088], [3.999, 8.259, 23.246], [6.607, 3.153, 19.198], [9.491, 4.461, 18.184], [7.872, 7.693, 18.406], [7.952, 3.006, 22.878], [3.86, 5.352, 15.104], [9.347, 1.234, 17.782], [1.165, 2.144, 16.008], [1.556, 1.258, 23.306], [9.682, 5.55, 16.587], [3.999, 4.756, 23.244], [10.618, 1.257, 21.778], [8.771, 9.147, 19.318], [6.808, 8.26, 23.306], [6.481, 3.006, 21.488], [7.737, 5.015, 19.004], [2.457, 6.309, 17.364], [2.782, 2.731, 17.051], [3.181, 9.459, 16.349], [3.957, 6.508, 21.29], [4.054, 7.718, 15.739], [6.483, 6.508, 21.491], [5.366, 1.256, 21.778], [1.558, 4.76, 23.303], [9.877, 1.125, 15.885], [9.206, 10.007, 21.295], [7.954, 10.007, 22.878], [10.617, 4.757, 21.778], [9.249, 8.257, 23.251], [1.95, 6.231, 19.316], [1.558, 8.254, 23.304], [1.321, 10.102, 18.903], [2.488, -0.063, 13.38], [4.275, 10.237, 14.493], [9.995, 9.677, 17.834], [2.896, 0.902, 19.321], [5.432, 4.772, 19.753], [9.205, 6.507, 21.295], [1.233, 6.506, 21.484], [6.807, 4.757, 23.303], [10.508, 0.995, 19.564], [8.128, 2.819, 17.972], [5.37, 4.757, 21.774], [6.805, 1.256, 23.304], [3.952, 3.002, 21.291], [3.998, 1.258, 23.254], [2.961, 8.868, 18.383], [9.203, 3.01, 21.294], [4.701, 10.467, 17.169], [6.485, 10.008, 21.485], [1.726, 0.28, 16.984], [6.947, 3.252, 14.477], [5.477, 8.33, 13.062], [1.632, 7.422, 13.658], [8.566, 1.88, 12.29], [5.227, 6.795, 14.258], [8.17, 8.231, 12.345], [8.87, 8.219, 15.992], [4.946, 2.295, 15.414], [9.188, 4.491, 14.224], [2.033, 1.673, 14.216], [5.164, 6.154, 17.402], [1.98, 2.019, 11.149], [10.63, 2.912, 17.653], [10.591, 6.746, 14.547], [2.554, 4.439, 13.785]]}, "run_times": ["melt and quench of 2 cells with the learned potential PET-MAD, 64 runs (160 atoms): 2,010 to 4,848 s each on 4 vCPUs (AMD EPYC, Intel Xeon).", "r²SCAN relaxation, 128 runs (160 atoms): 110 to 1,041 s each on 16 vCPUs (AMD EPYC, Intel Xeon).", "HSE06 single point, 4 runs (160 atoms): 398 to 559 s each on 16 vCPUs (AMD EPYC)."]}